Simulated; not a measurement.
{"formula": "CsBiZnTe3", "space_group": "Cmcm", "property": "effective masses", "method": {"name": "r²SCAN+rVV10 without spin–orbit coupling or phonons, as the bare bands' conductivity masses, averaged over each edge's carriers at 300 K", "program": "The DFT code and BoltzTraP2 26.3.1"}, "notes": ["A carrier's mass is the harmonic mean over directions.", "The distance to the next band is the least at one k-point, among the states within 0.1 eV of the edge.", "Spin–orbit coupling on its heavy atoms can change the masses markedly.", "Values are capped at 50 mₑ. A heavier mass is only rough, and the interpolation's noise can make it far too light.", "Coordinates of k are in the reciprocal axes of the conventional cell.", "The remaining notes are on the crystal's structure and ground state.", "The ground state's two gaps alone don't show whether spin–orbit coupling has inverted the bands.", "Without spin–orbit coupling, the gap in r²SCAN+rVV10 of a compound of Pb, Bi or Po can be far wider than the real one, as it is in PbTe and Bi₂Te₃.", "With spin–orbit coupling a gap in r²SCAN+rVV10 is usually too narrow, unless the bands are inverted, so it needn't be nearer the real one than the gap without."], "caution": "Some of these results are doubtful; see the notes after them.", "structure": {"cell": {"a": 4.457, "b": 16.581, "c": 11.798}, "sites": [["Cs", "4c", 0, 0.2585, 0.25], ["Bi", "4a", 0, 0, 0], ["Zn", "4c", 0, 0.5453, 0.25], ["Te", "4c", 0, 0.9461, 0.25], ["Te", "8f", 0, 0.3734, 0.5564]], "relaxed_in": "r²SCAN+rVV10", "starting_structure": "a calculated one, made by putting other elements into a structure from the Materials Project or the Crystallography Open Database and relaxing it with the learned potential PET-OMat"}, "values": {"electron_mass_mₑ": 0.13, "electron_masses_by_direction_mₑ": {"along c": 0.045, "along a": 0.81, "along b": "over 50"}, "electron_density_of_states_mass_mₑ": 0.92, "effective_density_of_conduction_states_at_300_K_per_cm3": 2.2e+19, "conduction_bottom_at": "Γ", "distance_to_the_next_conduction_band_eV": 1.1, "hole_mass_mₑ": 0.52, "hole_masses_by_direction_mₑ": {"along a": 0.34, "along c": 0.58, "along b": 0.91}, "hole_density_of_states_mass_mₑ": 0.8, "effective_density_of_valence_states_at_300_K_per_cm3": 1.8e+19, "valence_top_at": "near k = (0.21, 0, 0)", "distance_to_the_next_valence_band_eV": 0.19}, "ground_state": {"method": "r²SCAN+rVV10", "program": "dft", "energy_above_hull_meV_per_atom": 1, "magnetic_order": "none"}, "notes_on_the_results": {"notes": ["Electrons, whose edge lies at Γ: 0.045 mₑ along c, 0.81 along a and 870 along b, with a harmonic mean of 0.13. Their density-of-states mass, with all bands and valleys, is 0.92 mₑ. At the edge's own wavevector, the next band lies 1.23 eV higher. Among the states within 0.1 eV of the edge, that vertical distance falls to about 1.10 eV.", "Spin–orbit coupling may invert these bands, which would make these masses false.", "With spin–orbit coupling the conduction bottom is at the zone-boundary point k = (0, 1, 0), so the electrons' masses may differ from these."], "on_the_method": {"known_error": "Spin–orbit coupling takes much of this crystal's gap, so these masses can be far off, which our tests don't cover."}}, "run_times": {"this_property": ["r²SCAN+rVV10 single point with band energies, 6 runs (12 atoms, 81 k-points): from 8 s (bands at 34 k-points) to 39 s (bands at 193 k-points) on 16 vCPUs, summing to 2.1 min.", "r²SCAN+rVV10 single point with band energies (12 atoms, 81 k-points, bands at 2 k-points): 24 s on 4 vCPUs (Intel Xeon).", "BoltzTraP2, band interpolation and Boltzmann transport (12 atoms, 6 bands, 692 irreducible k-points): 20 s on 4 vCPUs (AMD EPYC).", "Together these used 37 vCPU-minutes."]}}